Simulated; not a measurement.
{"formula": "KMo3S3", "space_group": "P6_3/m", "property": "electron–phonon coupling and superconductivity", "method": {"name": "An attempt at harmonic phonons and their coupling to the electrons by linear response in r²SCAN, without spin–orbit coupling", "program": "dft", "known_error": "In our tests on 39 superconductors it gave 0.3 to 5.5 times the measured transition temperature, and typically 1.3 times, on 20 its λ was typically 1.5 times the value inferred from experiment, and a few metals that hardly superconduct, or don't, got transitions of up to 12 K."}, "caution": "The crystal's structure or ground state is in some doubt; see the notes after the results.", "values": {"electron_phonon_coupling_lambda": null, "superconducting_temperature_K": null}, "structure": {"cell": {"a": 8.861, "c": 4.419}, "sites": [["K", "2c", "1/3", "2/3", 0.25], ["Mo", "6h", 0.0328, 0.1857, 0.25], ["S", "6h", 0.3527, 0.2886, 0.25]], "relaxed_in": "r²SCAN", "starting_structure": "a calculated one from the Materials Project"}, "ground_state": {"method": "r²SCAN", "program": "dft", "energy_above_hull_meV_per_atom": 0, "magnetic_order": "none"}, "notes_on_the_results": {"notes": ["No value is given. On its mesh of k-points, and without spin–orbit coupling, r²SCAN gives it a gap of about 0.9 eV, so the linear response wasn't started. The crystal may be a semiconductor, or a semimetal whose small pockets that mesh misses.", "The remaining notes are on the crystal's structure and ground state.", "The ground state's bands, in r²SCAN, touch or overlap only slightly, and that functional can close a real gap."]}, "run_times": {"this_property": ["r²SCAN single point, 2 runs (14 atoms): 13 s (45 k-points) and 20 s (225 k-points) on 4 vCPUs.", "r²SCAN relaxation (14 atoms, 45 k-points, 2 steps): 17 s on 4 vCPUs (Intel Xeon).", "Together these used 3.3 vCPU-minutes."]}}